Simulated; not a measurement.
{"formula": "In2Se2S", "space_group": "C2/m", "property": "large polarons", "method": {"name": "r²SCAN+rVV10, by Fröhlich's model and Feynman's solution of it, from the band masses, the Born charges and the vibrations at Γ, with the response to a field in r²SCAN", "program": "dft", "known_error": "In our tests on six simple semiconductors and halides, the electrons' coupling lay within 20% of the value that follows from measurements in five (listed by Devreese, arXiv:cond-mat/0004497) and was half of it in CuCl (whose measured phonon we took from memory), and holes, edges of d or f bands and compounds of Pb, Bi or Po weren't tested."}, "notes": ["Spin–orbit coupling is left out. Where an edge is made of the levels of In or Se, other than s levels, it can change that carrier's mass severalfold, and the other values change with the mass.", "Masses are in electron masses, at the polar phonons' energy from each band edge, and α is the Fröhlich coupling. The model leaves out short-range forces, which can trap a carrier whatever its α.", "Here k is in the reciprocal vectors of the cell that is given.", "The remaining notes are on the crystal's structure and ground state.", "The gap in r²SCAN+rVV10 is typically 20 to 30% too narrow, by our tests."], "caution": "The crystal's structure or ground state is in some doubt; see the notes after the results.", "structure": {"cell": {"a": 20.118, "b": 3.967, "c": 6.797, "beta": 88.14}, "sites": [["In", "4i", 0.1189, 0, 0.4444], ["In", "4i", 0.3357, 0, -0.0011], ["Se", "4i", 0.1009, 0, 0.8141], ["Se", "4i", 0.4396, 0, 0.7226], ["S", "4i", 0.2209, 0, 0.2099]], "relaxed_in": "r²SCAN+rVV10", "starting_structure": "a calculated one from the Alexandria database"}, "values": {"electron_frohlich_coupling": 0.547, "electron_polaron_binding_meV": 15, "electron_polaron_mass_m_e": 0.17, "hole_frohlich_coupling": 1.41, "hole_polaron_binding_meV": 40, "hole_polaron_mass_m_e": 1.1, "mean_longitudinal_polar_phonon_meV": 28}, "ground_state": {"method": "r²SCAN+rVV10", "program": "dft", "energy_above_hull_meV_per_atom": 45, "magnetic_order": "none"}, "notes_on_the_results": {"notes": ["ε∞ is 6.89 and ε₀ is 12.3, and 1/ε∞ − 1/ε₀, as a mean over directions, is 0.0621. The longitudinal polar modes that screen most lie between 20 and 40 meV.", "Electrons, at Γ: the conductivity mass is 0.16, and α uses ⟨√m⟩² = 0.16. Summed over the polar modes, α is 0.55, and with a mean phonon of 28 meV the length √(ħ/2mω) is 29.6 Å. The polaron is bound by 15.3 meV, and its mass is 0.17.", "Holes, at a point near k = (0.5, 0.2, −0.19): the conductivity mass is 0.77, and α uses ⟨√m⟩² = 1.0. Summed over the polar modes, α is 1.41, and with a mean phonon of 28 meV the length √(ħ/2mω) is 11.8 Å. The polaron is bound by 39.6 meV, and its mass is 1.1. With the band's anisotropy, the coupling is taken to add to the polaron's mass as α = 1.84 would in a round band. By direction and band, the masses run from about 0.35 to 4.2 or more, so one mass stands for them only roughly. Another valley at the zone-boundary point k = (1, 0, 0), 0.06 eV further from the gap, is left out.", "The remaining notes are on the crystal's structure and ground state.", "The crystal's relaxation moved far from the starting structure."]}, "run_times": {"this_property": ["r²SCAN+rVV10 finite-difference Γ-point phonons with their ground state (10 atoms, 60 k-points): 65 s on 16 vCPUs (AMD EPYC).", "r²SCAN DFPT permittivity and Born charges with their ground state (10 atoms, 60 k-points, further k-points of its own for the field's response): 71 s on 16 vCPUs (AMD EPYC).", "r²SCAN+rVV10 single point with band energies, 4 runs (10 atoms, 36 k-points): from 7 s (bands at 45 k-points) to 16 s (bands at 393 k-points) on 16 vCPUs (AMD EPYC), summing to 39 s.", "r²SCAN+rVV10 single point with band energies, 2 runs (10 atoms, 36 k-points): 9 s (bands at 1 k-point) and 11 s (bands at 14 k-points) on 4 vCPUs (AMD EPYC).", "Together these used 48 vCPU-minutes."]}}